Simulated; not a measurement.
{"formula": "La2Ru2Ge2C", "space_group": "C2/m", "property": "electric field gradients and quadrupole couplings", "method": {"name": "r²SCAN", "program": "dft", "known_error": "In our tests on 74 crystals, 83 quadrupole couplings of various elements lay typically 10% from the measured ones, and within 25% four times in five, though small ones can be far off."}, "notes": ["The gradients are for atoms at rest. Vzz is the tensor's principal value of largest size. A coupling is the size of eQVzz/h, for the isotope's tabulated quadrupole moment Q (Stone, IAEA, INDC(NDS)-0833, 2021)."], "caution": "Some of these results are doubtful; see the notes after them.", "structure": {"cell": {"a": 11.41, "b": 4.207, "c": 7.26, "beta": 127.35}, "sites": [["La", "4i", 0.4427, 0, 0.7015], ["Ru", "4i", 0.1907, 0, 0.0808], ["Ge", "4i", 0.1777, 0, 0.7275], ["C", "2a", 0, 0, 0]], "relaxed_in": "r²SCAN", "starting_structure": "a calculated one, made by putting other elements into a structure from the Materials Project or the Crystallography Open Database and relaxing it with the learned potential PET-OMat"}, "values": {"sites": {"La": {"Vzz_1e21_V_per_m2": 5.83, "asymmetry": 0.04, "Vzz_axis": "at 54° to its shortest bond (to C)", "isotope": "139La", "quadrupole_coupling_size_MHz": 29.1, "highest_NQR_line_MHz": 6.23}, "Ru": {"Vzz_1e21_V_per_m2": 1.98, "asymmetry": 0.96, "isotope": "101Ru", "quadrupole_coupling_size_MHz": 22.0, "highest_NQR_line_MHz": 5.86}, "Ge": {"Vzz_1e21_V_per_m2": 9.58, "asymmetry": 0.33, "isotope": "73Ge", "quadrupole_coupling_size_MHz": 45.4, "highest_NQR_line_MHz": 7.5}, "C": {"Vzz_1e21_V_per_m2": -3.25, "asymmetry": 0.23}}}, "ground_state": {"method": "r²SCAN", "program": "dft", "energy_above_hull_meV_per_atom": 0, "magnetic_order": "none"}, "notes_on_the_results": {"notes": ["At Ru, Ge and C, a coarser mesh of k-points may change the gradient by up to a quarter, or by 0.04 × 10²¹ V/m² where it is small.", "Where the asymmetry is near 1, Vzz's sign and axis say little."]}, "run_times": {"this_property": ["r²SCAN single point with electric field gradients, 2 runs (7 atoms): 20 s (1,536 k-points) and 36 s (2,880 k-points) on 16 vCPUs (AMD EPYC)."]}}